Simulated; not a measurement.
{"material": "amorphous SiO₂/largely crystalline HfO₂ with an oxide layer of 75% Ti and 25% Be", "family": "dipole layers between amorphous silica and largely crystalline hafnia", "design": {"dopant": "Ti", "codopant": "Be", "share": 25}, "added_cations_1e14_per_cm2": {"Be": 1.81, "Ti": 5.44}, "method": "Learned potentials made this structure. NEP89 quenched the two films, and PET-MAD relaxed them, and then, with every mass set to 25 u, melted the middle of the stack at 5000 K, held it at 3200 K for 4.5 ps, cooled it to 1400 K in 9 ps and then to 100 K, and relaxed it. r²SCAN at 500 eV (PAW, Γ point, dipole correction) then relaxed it for up to 12 steps, towards 0.12 eV/Å. Atoms tagged 0 stayed where the potentials put them, and those tagged 2 moved as one body. The undoped stacks' and crystalline oxides' values were calculated beforehand in the DFT code, with the same PAW files. A threshold shift is the vacuum step of a blank, which is the same stack with a layer of HfO₂, less this stack's.", "check_against_measurements": "This method missed its check: for six elements, differences between mean shifts were 0.32 V off, where 0.25 was allowed and predicting no change gives 0.44. That supports a large change's direction, and not its size. The other quantities are unchecked. No measured shift was compared for Be. Measured with Ti alone, in other stacks: about +0.25 V for 1 nm of its oxide (Maeng et al., Applied Physics Letters 96, 082905, 2010).", "limits": "There is no silicon channel, gate metal or fixed charge, and the layer was put at the interface by hand. The potentials have no explicit long-range electrostatics. PET-MAD's energies favour large dipoles more than r²SCAN's do, so it probably exaggerates differences between layers. The slab's free faces can set its gap. The melt's height is fixed by an assumed volume for each oxide, which the added thickness mostly repeats.", "note": "This is one small glass. Its step scatters from glass to glass by 0.6 to 1.2 V, depending on the layer, so only the mean of many is a prediction. A state's shares are as the DFT code divides it among the atoms, and another division would give other shares.", "zero_of_the_shifts": "The blank only adds HfO₂ to HfO₂, which should shift nothing, yet its vacuum step lies 0.26 ± 0.05 V from that of the stack with no layer, for an unknown cause. So the zero of these shifts is unsure by about that much, and those from the blank were mostly more negative than the measured ones. This layer's mean shift is negative from the blank and positive from the stack with no layer, so the calculation doesn't show which way it moves a threshold.", "threshold_shift_of_all_cells_V": {"mean": -0.066, "standard_error": 0.066, "cells": 126, "mean_from_the_stack_with_no_layer": 0.199}, "r2SCAN": {"vacuum_step_hafnia_less_silica_eV": -1.884, "slab_gap_eV": 3.168, "highest_filled_state_shares": {"Si": 0.02, "O": 0.95, "Hf": 0.02, "Ti": 0.01, "Be": 0.0}, "lowest_empty_state_shares": {"Si": 0.0, "O": 0.19, "Hf": 0.02, "Ti": 0.79, "Be": 0.0}, "threshold_shift_V": 0.344, "largest_force_left_eV_per_angstrom": 0.065, "dopants": {"Be": {"effective_coordination_number": 2.91, "oxygen_bond_angstrom": 1.56, "share_of_its_oxygens_on_Si": 0.4, "share_of_its_oxygens_on_Hf": 0.4}, "Ti": {"effective_coordination_number": 4.5, "oxygen_bond_angstrom": 1.883, "share_of_its_oxygens_on_Si": 0.3, "share_of_its_oxygens_on_Hf": 0.52}}, "Si_O_Si_bridges": 41, "oxygens_on_one_Si": 14, "O_O_bonds": 0}, "structure_from_the_learned_potentials": {"cell_angstrom": [10.5, 10.5, 29.0], "elements": "Si O Si O O O O Si Si Si O Si Si O O O O O Si O O O Si Si O O Si O O Si Si O Si O O O O O Si O O Si O O O O O Si Si O O O O Si Si O O O O O O Si Si O O O O Si O Si O O O Hf Hf O Hf Hf O Hf Hf O O O O O O O O O Hf Hf Hf O O O O O O O Hf Hf Hf Hf O O O O Hf O O O Hf O O Hf O O O O O Hf O O O O O Hf O O O O Hf O Hf Hf Hf Hf O O O O O Hf O Ti O O O O O Ti Be Ti O O O O O O Ti Ti Ti O Be O", "tags": "1111100100001101100111010101011000010011100001010010110000011100101110112221112112112111112221111212111212121111121222121121221211121111121112211111111111111111111111", "positions_angstrom": [[6.256, 6.091, 9.641], [5.76, 4.412, 15.625], [1.572, 7.438, 11.301], [3.282, 0.277, 13.264], [7.417, 0.085, 10.085], [4.228, 0.771, 6.077], [3.615, 0.023, 8.432], [0.26, 5.253, 9.761], [8.544, 1.323, 6.193], [1.654, 8.799, 6.697], [7.317, 7.693, 6.174], [6.32, 3.353, 6.229], [8.913, 3.759, 11.51], [5.783, 1.884, 10.229], [10.498, 6.438, 8.618], [4.881, 6.816, 9.256], [9.536, 4.261, 10.12], [3.289, 8.769, 6.528], [4.272, 9.977, 7.047], [8.023, 7.582, 13.186], [0.361, 0.585, 12.348], [6.043, 5.795, 13.268], [1.027, 1.058, 5.908], [5.5, 3.071, 9.213], [3.034, 5.487, 8.094], [3.925, 3.214, 9.654], [7.544, 6.204, 6.817], [8.264, 5.12, 12.084], [8.376, 9.32, 8.057], [3.565, 3.74, 11.192], [8.886, 3.356, 14.118], [3.107, 3.1, 7.203], [0.102, 6.146, 7.038], [7.594, 2.522, 5.644], [7.888, 10.376, 5.777], [2.256, 3.034, 11.801], [9.104, 5.886, 6.51], [1.35, 9.315, 8.239], [2.605, 5.661, 16.028], [9.879, 0.155, 9.843], [0.679, 6.066, 11.11], [2.081, 4.222, 7.738], [1.308, 1.248, 7.514], [0.946, 4.78, 6.731], [2.177, 1.953, 5.13], [1.178, 5.646, 15.329], [8.712, 1.345, 7.837], [6.957, 1.253, 11.087], [7.343, 9.203, 6.777], [6.665, 4.953, 6.236], [7.347, 3.282, 13.594], [1.139, 9.95, 5.65], [6.414, 0.578, 12.441], [3.415, 6.237, 9.496], [8.544, 0.18, 8.961], [5.803, 9.532, 7.169], [6.145, 2.661, 7.708], [0.892, 7.412, 6.389], [7.179, 6.339, 8.396], [9.862, 3.313, 12.795], [1.285, 4.105, 9.167], [0.498, 10.332, 10.938], [2.012, 0.276, 8.625], [4.918, 3.121, 5.392], [3.42, 5.326, 10.862], [10.025, 1.533, 5.548], [1.813, 0.51, 10.205], [7.303, 6.364, 12.403], [6.164, 4.465, 9.749], [3.613, 2.255, 5.903], [2.495, 7.478, 9.954], [8.086, 2.411, 11.179], [2.034, 9.657, 22.021], [9.04, 7.985, 23.151], [0.301, 5.549, 21.543], [0.259, 3.577, 20.62], [9.054, 2.645, 20.955], [9.102, 2.268, 17.025], [9.049, 4.559, 22.048], [5.795, 2.631, 16.678], [5.402, 7.962, 19.451], [7.29, 6.74, 23.279], [6.956, 7.035, 15.862], [7.139, 1.059, 20.693], [5.538, 1.593, 22.725], [3.086, 4.147, 16.468], [3.861, 1.32, 20.775], [1.036, 8.695, 17.567], [9.134, 1.504, 19.061], [3.485, 8.813, 19.268], [3.781, 0.258, 22.558], [7.282, 0.257, 22.57], [5.537, 7.994, 23.145], [9.113, 2.107, 15.065], [5.405, 4.121, 18.182], [4.652, 3.55, 12.408], [3.691, 6.502, 15.133], [3.792, 9.18, 23.861], [9.046, 9.433, 18.187], [9.04, 1.589, 22.741], [1.803, 1.667, 13.122], [1.899, 2.241, 16.957], [0.286, 10.453, 18.858], [3.801, 5.552, 21.541], [3.871, 3.766, 20.447], [2.039, 1.593, 22.723], [4.086, 1.666, 17.309], [2.029, 7.086, 21.344], [6.915, 5.588, 17.437], [3.738, 6.248, 19.663], [9.804, 7.41, 15.561], [0.291, 6.199, 19.592], [2.072, 2.658, 20.911], [5.551, 4.566, 22.038], [0.228, 0.947, 16.986], [0.28, 0.255, 22.568], [5.531, 7.086, 21.339], [3.79, 6.738, 23.282], [7.172, 1.21, 17.249], [0.286, 9.175, 23.87], [7.715, 3.733, 17.184], [7.502, 0.06, 18.908], [7.28, 9.178, 23.87], [7.17, 6.144, 19.484], [2.05, 4.563, 22.04], [0.291, 6.734, 23.288], [7.306, 3.569, 20.54], [7.305, 5.55, 21.541], [0.5, 1.026, 20.683], [8.924, 6.215, 17.622], [2.13, 3.187, 18.809], [5.539, 9.658, 22.009], [5.271, 0.13, 13.935], [0.094, 3.707, 16.969], [3.516, 4.591, 18.478], [9.087, 7.555, 19.281], [5.529, 2.674, 21.065], [2.036, 7.989, 23.15], [5.54, 10.067, 18.811], [7.326, 8.653, 19.744], [0.286, 8.728, 19.939], [9.043, 7.082, 21.343], [9.034, 9.653, 22.024], [1.851, 7.556, 19.181], [5.337, 7.115, 17.631], [5.762, 4.061, 13.815], [6.4, 9.299, 15.049], [4.215, 8.617, 14.061], [1.828, 2.178, 14.983], [2.453, 6.254, 17.561], [6.79, 6.845, 10.953], [0.228, 9.051, 15.869], [3.456, 7.269, 13.758], [3.875, 10.365, 18.052], [9.042, 4.785, 14.91], [9.129, 9.713, 15.194], [5.363, 1.857, 14.851], [1.537, 9.303, 14.735], [4.188, 9.353, 16.569], [2.413, 7.501, 12.686], [5.187, 8.012, 15.785], [10.067, 5.436, 16.207], [8.164, 8.205, 14.899], [2.174, 0.556, 18.386], [2.763, 9.366, 13.824], [0.628, 8.749, 11.224]]}, "structure_after_r2SCAN": {"cell_angstrom": [10.5, 10.5, 29.0], "elements": "Si O Si O O O O Si Si Si O Si Si O O O O O Si O O O Si Si O O Si O O Si Si O Si O O O O O Si O O Si O O O O O Si Si O O O O Si Si O O O O O O Si Si O O O O Si O Si O O O Hf Hf O Hf Hf O Hf Hf O O O O O O O O O Hf Hf Hf O O O O O O O Hf Hf Hf Hf O O O O Hf O O O Hf O O Hf O O O O O Hf O O O O O Hf O O O O Hf O Hf Hf Hf Hf O O O O O Hf O Ti O O O O O Ti Be Ti O O O O O O Ti Ti Ti O Be O", "tags": "1111100100001101100111010101011000010011100001010010110000011100101110112221112112112111112221111212111212121111121222121121221211121111121112211111111111111111111111", "positions_angstrom": [[6.191, 6.117, 9.596], [5.537, 4.423, 15.584], [1.492, 7.432, 11.268], [3.14, 0.327, 13.258], [7.41, 0.092, 10.082], [4.228, 0.771, 6.077], [3.615, 0.023, 8.432], [0.226, 5.237, 9.747], [8.544, 1.323, 6.193], [1.654, 8.799, 6.697], [7.317, 7.693, 6.174], [6.32, 3.353, 6.229], [8.828, 3.789, 11.488], [5.735, 1.878, 10.203], [10.498, 6.438, 8.618], [4.838, 6.869, 9.192], [9.492, 4.26, 10.109], [3.289, 8.769, 6.528], [4.272, 9.977, 7.047], [7.871, 7.61, 13.159], [0.287, 0.588, 12.329], [5.911, 5.817, 13.21], [1.027, 1.058, 5.908], [5.452, 3.073, 9.196], [3.034, 5.487, 8.094], [3.865, 3.188, 9.635], [7.544, 6.204, 6.817], [8.164, 5.153, 12.042], [8.376, 9.32, 8.057], [3.465, 3.748, 11.142], [8.698, 3.376, 14.095], [3.107, 3.1, 7.203], [0.102, 6.146, 7.038], [7.594, 2.522, 5.644], [7.888, 10.376, 5.777], [2.12, 3.095, 11.743], [9.104, 5.886, 6.51], [1.35, 9.315, 8.239], [2.38, 5.682, 15.992], [9.878, 0.186, 9.824], [0.625, 6.05, 11.095], [2.081, 4.222, 7.738], [1.308, 1.248, 7.514], [0.946, 4.78, 6.731], [2.177, 1.953, 5.13], [0.956, 5.656, 15.288], [8.712, 1.345, 7.837], [6.906, 1.255, 11.067], [7.343, 9.203, 6.777], [6.665, 4.953, 6.236], [7.17, 3.317, 13.546], [1.139, 9.95, 5.65], [6.345, 0.583, 12.421], [3.387, 6.268, 9.478], [8.544, 0.18, 8.961], [5.803, 9.532, 7.169], [6.145, 2.661, 7.708], [0.892, 7.412, 6.389], [7.179, 6.339, 8.396], [9.729, 3.346, 12.812], [1.265, 4.102, 9.158], [0.47, 10.33, 10.923], [2.012, 0.276, 8.625], [4.918, 3.121, 5.392], [3.402, 5.341, 10.828], [10.025, 1.533, 5.548], [1.807, 0.491, 10.213], [7.182, 6.383, 12.359], [6.074, 4.492, 9.724], [3.613, 2.255, 5.903], [2.442, 7.484, 9.941], [8.013, 2.434, 11.167], [1.773, 9.676, 21.98], [8.779, 8.005, 23.111], [0.04, 5.568, 21.502], [-0.005, 3.596, 20.59], [8.792, 2.663, 20.923], [8.849, 2.291, 17.007], [8.788, 4.579, 22.008], [5.554, 2.648, 16.642], [5.154, 7.98, 19.416], [7.03, 6.76, 23.238], [6.739, 7.049, 15.813], [6.876, 1.081, 20.655], [5.277, 1.612, 22.685], [2.848, 4.163, 16.441], [3.601, 1.33, 20.735], [0.789, 8.708, 17.536], [8.878, 1.512, 19.035], [3.235, 8.832, 19.255], [3.52, 0.277, 22.518], [7.021, 0.276, 22.529], [5.276, 8.013, 23.104], [8.881, 2.13, 15.053], [5.153, 4.138, 18.152], [4.513, 3.512, 12.382], [3.488, 6.522, 15.123], [3.532, 9.199, 23.821], [8.792, 9.447, 18.157], [8.78, 1.609, 22.701], [1.678, 1.731, 13.077], [1.652, 2.249, 16.92], [0.032, 10.475, 18.824], [3.54, 5.571, 21.501], [3.606, 3.78, 20.415], [1.778, 1.613, 22.683], [3.855, 1.683, 17.297], [1.768, 7.106, 21.304], [6.682, 5.606, 17.392], [3.492, 6.262, 19.621], [9.595, 7.426, 15.536], [0.043, 6.216, 19.551], [1.805, 2.679, 20.872], [5.29, 4.585, 21.998], [-0.023, 0.988, 16.965], [0.019, 0.275, 22.528], [5.27, 7.105, 21.298], [3.529, 6.758, 23.241], [6.928, 1.238, 17.235], [0.025, 9.195, 23.829], [7.469, 3.758, 17.148], [7.245, 0.07, 18.879], [7.019, 9.198, 23.829], [6.917, 6.159, 19.445], [1.789, 4.583, 21.999], [0.03, 6.754, 23.248], [7.046, 3.592, 20.513], [7.044, 5.569, 21.5], [0.245, 1.044, 20.646], [8.682, 6.241, 17.586], [1.875, 3.189, 18.775], [5.278, 9.678, 21.969], [5.14, 0.15, 13.867], [-0.148, 3.732, 16.942], [3.267, 4.597, 18.446], [8.833, 7.584, 19.241], [5.269, 2.697, 21.027], [1.776, 8.008, 23.109], [5.297, 10.059, 18.773], [7.08, 8.672, 19.734], [0.036, 8.75, 19.899], [8.782, 7.102, 21.303], [8.773, 9.672, 21.983], [1.607, 7.571, 19.143], [5.124, 7.149, 17.593], [5.592, 4.11, 13.77], [6.217, 9.331, 15.048], [4.053, 8.647, 14.041], [1.629, 2.195, 14.949], [2.217, 6.274, 17.522], [6.69, 6.882, 10.916], [0.038, 9.04, 15.814], [3.284, 7.299, 13.756], [3.625, 10.377, 18.024], [8.833, 4.808, 14.889], [8.947, 9.729, 15.153], [5.199, 1.826, 14.838], [1.384, 9.29, 14.71], [3.947, 9.359, 16.552], [2.295, 7.48, 12.659], [4.994, 8.047, 15.766], [9.853, 5.45, 16.192], [7.969, 8.226, 14.87], [1.921, 0.552, 18.339], [2.626, 9.437, 13.839], [0.553, 8.746, 11.196]]}, "run_times": ["melt and quench of 2 cells with the learned potential PET-MAD, 64 runs (166 atoms): 2,324 to 5,666 s each on 4 vCPUs (AMD EPYC, Intel Xeon).", "r²SCAN relaxation, 128 runs (166 atoms): 115 to 806 s each on 16 vCPUs (AMD EPYC, Intel Xeon).", "HSE06 single point, 4 runs (166 atoms): 637 to 804 s each on 16 vCPUs (AMD EPYC, Intel Xeon)."]}